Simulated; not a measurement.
{"formula": "K3HoSi2O7", "space_group": "P6_3/mcm", "property": "Bader charges", "method": {"name": "r²SCAN, with Bader's analysis of the density", "program": "our DFT code", "known_error": "In our tests on ten compounds of lanthanides with 4f in the core, our DFT code's charge on the lanthanide was 0.03 to 0.08 e higher than VASP's, and no other element's differed by more."}, "notes": ["Sites are numbered by element in the order of the structure's list, and are given only where an element's atoms differ by 0.05 e or more.", "A Bader charge is not an oxidation state: in a salt it's usually smaller, and in an alloy it also counts how the atoms share the space.", "Our own script averages the atoms' charges, and gives any maximum of the density on a bond between two like atoms of a non-metal or metalloid to those atoms.", "The remaining notes are on the crystal's structure and ground state.", "Ho is calculated as trivalent, with its 4f electrons held in the core, so their moment and levels are left out. Its PAW file is pslibrary's, regenerated with an added f projector that was set by agreement with VASP.", "The gap in r²SCAN is usually too narrow, but the 4f levels that are left out, above all Pr's and Tb's, can really lie inside a wide gap, and make the real one narrower still."], "structure": {"cell": {"a": 9.828, "c": 14.315}, "sites": [["K", "2b", 0, 0, 0], ["K", "4c", "1/3", "2/3", 0.25], ["K", "12k", 0.3319, 0, 0.0905], ["Ho", "2a", 0, 0, 0.25], ["Ho", "4d", "1/3", "2/3", 0], ["Si", "12k", 0.3419, 0, 0.6428], ["O", "6g", 0.5914, 0, 0.25], ["O", "12k", 0.1771, 0, 0.648], ["O", "24l", 0.1558, 0.4777, 0.5914]], "relaxed_in": "r²SCAN", "starting_structure": "a measured one from the Crystallography Open Database"}, "values": {"mean_charges_e": {"K": 0.85, "Ho": 2.26, "Si": 3.31, "O": -1.63}, "charges_of_unlike_sites_e": {"O1": -1.71, "O2": -1.62, "O3": -1.62}, "mean_basin_volumes_Å3": {"K": 19.4, "Ho": 13.3, "Si": 2.8, "O": 16.9}}, "ground_state": {"method": "r²SCAN", "program": "our DFT code", "energy_above_hull_meV_per_atom": 0, "magnetic_order_without_4f_moments": "none"}, "run_times": {"this_property": ["Our DFT code, r²SCAN single point with Bader charges (78 atoms, 48 k-points): 52 s on 16 vCPUs (AMD EPYC)."]}}